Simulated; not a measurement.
{"formula": "NaLiSi2O5·2H2O", "space_group": "C2/c", "property": "orbital make-up of the electronic states", "method": {"name": "r²SCAN, with Löwdin's projections of the states", "program": "our DFT code", "known_error": "In our tests on 61 crystals, our DFT code and VASP agreed within 0.05 eV on a centre and 1 point on a share nine times in ten, but another choice of orbitals often changes a share by 10 to 60% of itself, and typically moves a centre by 0.1 eV, or by 0.3 for an early metal's d and 0.7 for a metal's p."}, "notes": ["Our DFT code projects the states on free atoms' orbitals, made orthogonal by Löwdin's method, and our own script averages over energy, so counts and shares are approximate.", "A shell's centre is the mean energy of the middle 80% of its filled states, over all its element's atoms, and its marks are the means around their 10% and 90% points. Its count includes its share of the bonds, so a formally empty shell has one too.", "What a shell has below the lowest energy that is counted, as in the 2s bands of N, O and F, is left out, so its count can be short.", "Energies are from the valence-band top, and states are counted down to −12 eV. A shell may have gaps between its marks, so its centre is a mean and needn't be a level. Weight in a distant band can pull a mark far out, and the centre too.", "The shares of the highest filled and the lowest empty state are means over any states that are degenerate with them. Those within 0.3 eV can differ, since a flatter band nearby can outweigh that state.", "The remaining notes are on the crystal's structure and ground state.", "The gap in r²SCAN is typically 20 to 30% too narrow, by our tests."], "caution": "Some of these results are doubtful; see the notes after them.", "structure": {"cell": {"a": 14.35, "b": 8.283, "c": 5.031, "beta": 97.24}, "sites": [["Na", "4e", 0, 0.6416, 0.25], ["Li", "4e", 0, 0.0079, 0.25], ["H", "8f", 0.0847, 0.3051, 0.2692], ["H", "8f", 0.1566, 0.3967, 0.4733], ["Si", "8f", 0.1862, 0.0977, 0.0606], ["O", "4c", 0.25, 0.25, 0], ["O", "8f", 0.0761, 0.1299, 0.0131], ["O", "8f", 0.0905, 0.3916, 0.4021], ["O", "8f", 0.2199, 0.0498, 0.3754]], "relaxed_in": "r²SCAN", "starting_structure": "a measured one from the Crystallography Open Database"}, "values": {"filled_shells": {"H 1s": {"electrons_per_atom": 0.4, "centre_eV": -6.31, "lower_mark_eV": -7.0, "upper_mark_eV": -3.4}, "Si 3p": {"electrons_per_atom": 0.9, "centre_eV": -4.29, "lower_mark_eV": -7.0, "upper_mark_eV": -1.5}, "O 2p": {"electrons_per_atom": 5.2, "centre_eV": -2.52, "lower_mark_eV": -6.6, "upper_mark_eV": -0.4}}, "shares_within_0.3_eV_of_the_valence_band_top_percent": {"O 2p": 97, "Si 3p": 1, "the rest": 2}, "shares_within_0.3_eV_of_the_conduction_band_bottom_percent": {"H 1s": 14, "O 2p": 3, "Si 3p": 1, "the rest": 82}, "shares_of_the_highest_filled_state_percent": {"O 2p": 98, "Si 3p": 1, "the rest": 1}, "shares_of_the_lowest_empty_state_percent": {"H 1s": 13, "O 2p": 1, "the rest": 85}}, "ground_state": {"method": "r²SCAN", "program": "our DFT code", "energy_above_hull_meV_per_atom": 0, "magnetic_order": "none"}, "notes_on_the_results": {"notes": ["The rest of the states lies in shells that aren't named, such as most elements' outer s, or in no orbital, as between the atoms. At the conduction-band bottom it is so large that the named shells are a poor description. Most metals' empty p shells aren't projected on, so their neighbours' counts and shares take in part of that weight."]}, "run_times": {"this_property": ["Our DFT code, r²SCAN single point with density of states (30 atoms, 80 k-points, 704-point k-mesh for the density of states): 32 s on 16 vCPUs (AMD EPYC)."]}}